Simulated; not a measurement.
{"formula": "CaAgF6", "space_group": "P-1", "property": "band gap and magnetic moments under pressure", "method": {"name": "r²SCAN, from cells of slightly less and more volume with the shape and atoms relaxed, at 0 K", "program": "dft", "known_error": "In our tests of r²SCAN on nine mostly stiff crystals without moments, the gap's dE/d ln V was on average 1.0 eV from the measured one and its dE/dP 7 meV per GPa, though a soft crystal's error per GPa can be many times that, and those tests say nothing of a magnet's slopes."}, "notes": ["The remaining notes are on the crystal's structure and ground state.", "r²SCAN can choose the wrong magnetic order, or give one to a crystal that really has none."], "caution": "Some of these results are doubtful; see the notes after them.", "values": {"gap_slope_with_pressure_meV_per_GPa": 9.5, "gap_slope_with_log_volume_eV": -0.39, "least_direct_gap_slope_with_log_volume_eV": -0.39, "log_moment_slope_with_log_volume": -0.01, "hydrostatic_bulk_modulus_GPa": 40.8}, "structure": {"cell": {"a": 4.275, "b": 5.559, "c": 5.258, "alpha": 97.32, "beta": 101.73, "gamma": 111.82}, "sites": [["Ag", "1a", 0, 0, 0], ["Ca", "1g", 0, 0.5, 0.5], ["F", "2i", 0.2595, 0.9462, 0.7589], ["F", "2i", 0.0771, 0.7378, 0.1805], ["F", "2i", 0.38, 0.3412, 0.2926]], "relaxed_in": "r²SCAN", "starting_structure": "a calculated one from the Alexandria database"}, "ground_state": {"method": "r²SCAN", "program": "dft", "energy_above_hull_meV_per_atom": 37, "band_gap_eV": 0.9, "magnetic_order": "antiferromagnetic"}, "notes_on_the_results": {"notes": ["With 2% less and more volume (steps of 0.02 in ln V), and the shape and atoms relaxed, in the same magnetic order, the pressure changes by +0.83 and −0.81 GPa, which is a bulk modulus of 40.8 GPa. Each 1% of volume changes a by 0.41%, b by 0.07% and c by 0.63%, and the angles too.", "The r²SCAN gap changes by +9 meV when squeezed and by −6 meV when stretched, so dE/d ln V is −0.39 eV and dE/dP is 9.5 meV per GPa.", "The least direct gap changes by +5 meV when squeezed and by −10 meV when stretched, so its dE/d ln V is −0.39 eV and its dE/dP is 9.5 meV per GPa. The two sides differ, so that slope is rough.", "The integral of the spin density's size, which is 0.12 μB per atom, changes by +0.10% when squeezed and by +0.07% when stretched, so d ln m/d ln V is −0.01.", "A slope of under 1 eV in the volume is within the method's error, so even its sign is unsure.", "The remaining notes are on the crystal's structure and ground state.", "The crystal's relaxation moved far from the starting structure.", "Without a U, the gap in r²SCAN of a compound with moments on an open d shell can be several times too narrow."]}, "run_times": {"this_property": ["r²SCAN relaxation in a fixed cell, 11 runs (16 atoms, 180 k-points, spin-polarised): from 16 s (3 steps) to 51 s (5 steps) on 16 vCPUs, summing to 5.1 min.", "r²SCAN single point with band energies, 3 runs (16 atoms, 180 k-points, bands at 79 k-points, spin-polarised): 13 to 25 s each on 16 vCPUs (AMD EPYC), summing to 61 s.", "Together these used 98 vCPU-minutes."]}}